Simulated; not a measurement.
{"formula": "La4Ni3FeO12", "space_group": "P-1", "property": "plasma frequency and Fermi velocity", "method": {"name": "r²SCAN+U (U = 2.4 eV on Ni and 2.5 eV on Fe)", "program": "The DFT code and BoltzTraP2 26.3.1", "known_error": "In our tests on 28 metals, its plasma frequencies missed the measured ones by 13% in the median and were mostly too high, most of all in the magnets Fe and FeSn, at 1.7 and 2.6 times the measured."}, "notes": ["BoltzTraP2 interpolated the bands from 3266 irreducible k-points. The sums over the Fermi surface are at 300 K, without spin–orbit coupling. The plasma frequency is Drude's, unscreened. All electrons are taken to have one mean free path λ, which isn't calculated. Correlations that make electrons heavier are left out.", "These figures depend on the U, and this method can leave a real Mott insulator metallic.", "These are the figures of the magnetic order that is given, and can change much with that order.", "The remaining notes are on the crystal's structure and ground state.", "r²SCAN+U can choose the wrong magnetic order, or give one to a crystal that really has none."], "caution": "The crystal's structure or ground state is in some doubt; see the notes after the results.", "structure": {"cell": {"a": 5.428, "b": 5.506, "c": 7.743, "alpha": 90, "beta": 88.83, "gamma": 90}, "sites": [["La", "2i", 0.002, 0.4994, 0.2453], ["La", "2i", 0.4982, 1, 0.7546], ["Ni", "1a", 0, 0, 0], ["Ni", "1b", 0, 0, 0.5], ["Ni", "1e", 0.5, 0.5, 0], ["Fe", "1h", 0.5, 0.5, 0.5], ["O", "2i", 0.0005, 0.9423, 0.7527], ["O", "2i", 0.2223, 0.717, 0.4733], ["O", "2i", 0.2211, 0.2767, 0.9717], ["O", "2i", 0.2776, 0.7795, 0.0277], ["O", "2i", 0.282, 0.223, 0.5278], ["O", "2i", 0.4988, 0.554, 0.7493]], "relaxed_in": "r²SCAN+U (U = 2.4 eV on Ni and 2.5 eV on Fe)", "starting_structure": "a calculated one from the Materials Project"}, "values": {"plasma_frequency_eV": 2.25, "rms_fermi_velocity_1e5_m_per_s": 4.56, "resistivity_times_mean_free_path_1e-16_ohm_m2": 46.6, "lowest_plasma_frequency_eV": 1.71, "highest_plasma_frequency_eV": 2.58, "resistivity_times_mean_free_path_along_best_axis_1e-16_ohm_m2": 38.3, "resistivity_times_mean_free_path_along_worst_axis_1e-16_ohm_m2": 64.2, "spin_polarisation_of_current_percent": 100}, "ground_state": {"method": "r²SCAN+U", "program": "dft", "energy_above_hull_meV_per_atom": 2, "magnetic_order": "ferromagnetic"}, "notes_on_the_results": {"notes": ["The plasma frequency is 2.58 eV at 7° from the normal to the bc plane, 2.37 at 5° from b and 1.71 at 4° from c, with a root mean square of 2.25.", "The resistivity times λ is 38.3 × 10⁻¹⁶ Ω m² at 8° from the normal to the bc plane, 44.1 at 4° from b and 64.2 at 7° from c, with a harmonic mean of 46.6.", "The mean plasma frequency is 2.25 eV for the majority spin and 0.00 eV for the minority spin, which add in squares. In these sums the two spins have 0.11 and 0.00 states per eV and atom. With one relaxation time, the current's spin polarisation is 100%, in favour of the majority spin.", "The remaining notes are on the crystal's structure and ground state.", "The crystal comes out as a metal with its U, which suits insulators: a U favours moments, and an order of charges or orbitals that would open a gap can be missed."]}, "run_times": {"this_property": ["r²SCAN+U single point with band energies, 17 runs (20 atoms, 392 k-points, spin-polarised): from 85 s (bands at 170 k-points) to 2.2 min (bands at 409 k-points) on 16 vCPUs (AMD EPYC), summing to 30 min.", "BoltzTraP2, band interpolation and Boltzmann transport, 3 runs (20 atoms, 8 bands): from 4 s (170 irreducible k-points) to 9 s (1,190 irreducible k-points) on 4 vCPUs (AMD EPYC), summing to 18 s.", "BoltzTraP2, band interpolation and Boltzmann transport (20 atoms, 8 bands, 3,266 irreducible k-points): 42 s on 32 vCPUs (AMD EPYC).", "Together these used 8.3 vCPU-hours."]}}